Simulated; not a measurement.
{"material": "amorphous SiO₂/largely crystalline HfO₂ with an oxide layer of 50% Bi and 50% Zr", "family": "dipole layers between amorphous silica and largely crystalline hafnia", "design": {"dopant": "Bi", "codopant": "Zr", "share": 50}, "added_cations_1e14_per_cm2": {"Bi": 3.63, "Zr": 3.63}, "method": "Learned potentials made this structure. NEP89 quenched the two films, and PET-MAD relaxed them, and then, with every mass set to 25 u, melted the middle of the stack at 5000 K, held it at 3200 K for 4.5 ps, cooled it to 1400 K in 9 ps and then to 100 K, and relaxed it. r²SCAN at 500 eV (PAW, Γ point, dipole correction) then relaxed it for up to 12 steps, towards 0.12 eV/Å. Atoms tagged 0 stayed where the potentials put them, and those tagged 2 moved as one body. The undoped stacks' and crystalline oxides' values were calculated beforehand in the DFT code, with the same PAW files. A threshold shift is the vacuum step of a blank, which is the same stack with a layer of HfO₂, less this stack's.", "check_against_measurements": "This method missed its check: for six elements, differences between mean shifts were 0.32 V off, where 0.25 was allowed and predicting no change gives 0.44. That supports a large change's direction, and not its size. The other quantities are unchecked. No measured shift was compared for Bi. No measured shift was compared for Zr.", "limits": "There is no silicon channel, gate metal or fixed charge, and the layer was put at the interface by hand. The potentials have no explicit long-range electrostatics. PET-MAD's energies favour large dipoles more than r²SCAN's do, so it probably exaggerates differences between layers. The slab's free faces can set its gap. The melt's height is fixed by an assumed volume for each oxide, which the added thickness mostly repeats.", "note": "This is one small glass. Its step scatters from glass to glass by 0.6 to 1.2 V, depending on the layer, so only the mean of many is a prediction. A state's shares are as the DFT code divides it among the atoms, and another division would give other shares.", "zero_of_the_shifts": "The blank only adds HfO₂ to HfO₂, which should shift nothing, yet its vacuum step lies 0.26 ± 0.05 V from that of the stack with no layer, for an unknown cause. So the zero of these shifts is unsure by about that much, and those from the blank were mostly more negative than the measured ones.", "threshold_shift_of_all_cells_V": {"mean": -0.333, "standard_error": 0.068, "cells": 127, "mean_from_the_stack_with_no_layer": -0.069}, "r2SCAN": {"vacuum_step_hafnia_less_silica_eV": -0.585, "slab_gap_eV": 3.809, "highest_filled_state_shares": {"Si": 0.0, "O": 0.95, "Hf": 0.05, "Zr": 0.0, "Bi": 0.0}, "lowest_empty_state_shares": {"Si": 0.01, "O": 0.4, "Hf": 0.07, "Zr": 0.08, "Bi": 0.44}, "threshold_shift_V": -0.943, "largest_force_left_eV_per_angstrom": 0.107, "dopants": {"Bi": {"effective_coordination_number": 4.05, "oxygen_bond_angstrom": 2.216, "share_of_its_oxygens_on_Si": 0.14, "share_of_its_oxygens_on_Hf": 0.79}, "Zr": {"effective_coordination_number": 6.07, "oxygen_bond_angstrom": 2.126, "share_of_its_oxygens_on_Si": 0.26, "share_of_its_oxygens_on_Hf": 0.65}}, "Si_O_Si_bridges": 45, "oxygens_on_one_Si": 7, "O_O_bonds": 0}, "structure_from_the_learned_potentials": {"cell_angstrom": [10.5, 10.5, 29.0], "elements": "Si O O O O O O O O O Si O Si O O Si Si Si O O O O Si O O O O O Si O O Si O O O Si Si O O O O O O O O Si O Si O O Si Si Si O Si Si Si Si O O Si O O Si O O O Si O O Si O O O Hf Hf Hf O O Hf Hf O O O O Hf O O O Hf O O Hf O O O Hf O O Hf Hf Hf O Hf O O O O Hf O Hf O O O Hf Hf O O O O Hf O Hf O Hf O O O O Hf O O O O O O O Hf O O O O Hf Hf Zr O O Bi O O O Bi O Bi O Zr O O O O O O Zr Zr Bi O", "tags": "1011111110001011000010010010010011111100010010001011111110001100110001112112111111112222111212121212212112212222211121222121221212221121112112221111111111111111111111", "positions_angstrom": [[6.385, 0.977, 12.998], [1.604, 3.578, 8.455], [8.89, 1.75, 9.513], [0.884, 2.526, 10.878], [8.134, 5.57, 12.27], [8.324, 10.035, 10.027], [6.52, 9.868, 12.789], [6.074, 5.133, 10.434], [5.608, 9.241, 10.322], [5.848, 6.997, 8.818], [1.526, 3.075, 6.922], [8.261, 9.441, 5.191], [8.659, 0.934, 10.909], [1.726, 1.472, 6.857], [9.604, 7.872, 12.269], [0.498, 8.219, 11.594], [8.939, 3.014, 5.837], [4.393, 4.19, 6.864], [9.164, 0.213, 7.314], [5.529, 4.785, 5.806], [4.169, 0.844, 10.157], [5.599, 0.946, 6.02], [9.341, 0.075, 5.696], [1.125, 9.639, 12.191], [7.541, 5.536, 7.375], [2.897, 3.779, 6.259], [4.982, 1.692, 12.516], [0.413, 10.182, 5.435], [8.28, 0.438, 8.635], [1.711, 7.229, 12.061], [4.138, 5.215, 8.097], [7.196, 8.347, 5.823], [1.672, 4.991, 10.821], [6.414, 7.373, 11.871], [1.168, 0.311, 9.848], [1.012, 0.922, 11.352], [1.522, 9.348, 9.274], [6.758, 1.408, 14.491], [1.435, 9.415, 7.675], [3.192, 10.084, 5.786], [8.231, 4.339, 5.134], [9.933, 0.841, 11.906], [5.116, 2.912, 7.56], [6.744, 0.899, 8.349], [8.12, 6.675, 9.768], [7.1, 5.345, 5.816], [7.702, 2.66, 6.861], [7.386, 6.855, 8.319], [3.019, 8.966, 9.758], [7.171, 6.848, 5.136], [1.856, 3.542, 10.104], [4.918, 5.828, 9.446], [3.802, 1.761, 11.402], [7.487, 1.527, 11.874], [4.347, 9.872, 9.572], [7.224, 6.17, 11.085], [5.691, 8.8, 11.874], [1.708, 10.411, 6.418], [7.702, 8.119, 7.353], [9.097, 1.572, 5.045], [3.533, 6.174, 14.586], [3.376, 5.604, 13.044], [4.488, 10.1, 8.015], [6.295, 1.896, 7.158], [0.497, 8.299, 9.964], [2.499, 1.09, 12.181], [5.653, 8.899, 5.841], [4.717, 10.113, 6.406], [10.487, 3.394, 6.348], [3.385, 3.151, 10.664], [2.673, 6.008, 11.604], [3.804, 6.362, 10.493], [4.64, 5.93, 23.954], [3.512, 2.548, 19.508], [10.052, 5.888, 18.71], [6.079, 9.433, 22.428], [10.133, 2.5, 18.923], [6.38, 5.903, 20.331], [0.995, 9.514, 20.15], [7.238, 0.8, 19.637], [7.125, 7.562, 19.479], [9.91, 2.652, 16.948], [6.262, 2.436, 20.307], [3.62, 0.393, 17.978], [2.199, 5.932, 23.903], [0.829, 2.432, 22.422], [9.891, 9.432, 23.954], [4.964, 0.683, 22.136], [9.287, 4.23, 19.736], [4.633, 2.399, 17.867], [1.248, 0.463, 14.623], [10.213, 7.682, 22.14], [2.177, 0.733, 16.457], [4.965, 7.681, 22.141], [6.136, 7.425, 17.75], [10.215, 4.183, 22.138], [10.319, 9.538, 18.453], [2.199, 2.432, 23.896], [9.899, 4.774, 14.157], [8.745, 4.18, 23.531], [6.082, 2.432, 22.433], [7.232, 4.188, 19.601], [9.891, 5.931, 23.954], [2.518, 7.643, 19.707], [5.786, 4.073, 17.963], [4.964, 4.18, 22.14], [2.24, 0.679, 21.941], [1.074, 2.413, 20.388], [0.83, 5.932, 22.428], [2.199, 9.435, 23.901], [3.492, 4.179, 23.528], [7.45, 2.434, 23.91], [7.492, 4.177, 21.947], [9.292, 1.957, 14.659], [2.352, 4.274, 19.879], [9.227, 6.648, 13.866], [7.492, 0.687, 21.947], [3.536, 9.334, 20.028], [7.491, 7.681, 21.946], [4.64, 9.431, 23.952], [3.493, 0.68, 23.526], [9.033, 7.956, 19.034], [6.079, 5.93, 22.43], [7.45, 3.843, 15.747], [3.494, 7.68, 23.53], [7.449, 9.435, 23.901], [9.21, 0.509, 19.426], [2.242, 4.183, 21.942], [6.23, 1.048, 17.726], [8.744, 7.681, 23.53], [9.893, 2.43, 23.951], [10.213, 0.681, 22.136], [4.2, 8.932, 12.506], [8.046, 2.485, 18.512], [4.64, 2.429, 23.955], [1.089, 0.922, 18.293], [3.16, 2.518, 16.525], [2.503, 0.545, 19.826], [7.45, 5.933, 23.903], [0.933, 5.922, 20.329], [7.968, 5.702, 18.237], [2.242, 7.681, 21.946], [0.829, 9.432, 22.426], [8.745, 0.681, 23.531], [1.423, 7.404, 16.345], [0.879, 7.534, 18.386], [3.187, 7.916, 17.599], [4.776, 9.163, 17.097], [6.513, 9.437, 20.032], [1.017, 4.156, 18.366], [10.482, 5.835, 16.716], [9.724, 10.317, 14.594], [3.45, 5.882, 19.649], [8.15, 3.505, 13.692], [1.004, 9.439, 16.755], [8.001, 1.882, 16.461], [0.129, 7.789, 14.799], [2.372, 5.612, 15.589], [7.766, 6.664, 15.176], [8.961, 0.016, 16.661], [2.989, 7.759, 14.68], [3.589, 10.254, 15.338], [6.623, 5.706, 16.495], [2.718, 9.518, 13.651], [0.747, 4.011, 15.812], [4.975, 5.946, 15.265]]}, "structure_after_r2SCAN": {"cell_angstrom": [10.5, 10.5, 29.0], "elements": "Si O O O O O O O O O Si O Si O O Si Si Si O O O O Si O O O O O Si O O Si O O O Si Si O O O O O O O O Si O Si O O Si Si Si O Si Si Si Si O O Si O O Si O O O Si O O Si O O O Hf Hf Hf O O Hf Hf O O O O Hf O O O Hf O O Hf O O O Hf O O Hf Hf Hf O Hf O O O O Hf O Hf O O O Hf Hf O O O O Hf O Hf O Hf O O O O Hf O O O O O O O Hf O O O O Hf Hf Zr O O Bi O O O Bi O Bi O Zr O O O O O O Zr Zr Bi O", "tags": "1011111110001011000010010010010011111100010010001011111110001100110001112112111111112222111212121212212112212222211121222121221212221121112112221111111111111111111111", "positions_angstrom": [[6.185, 0.879, 12.984], [1.604, 3.578, 8.455], [8.8, 1.738, 9.561], [0.772, 2.527, 10.84], [8.088, 5.553, 12.24], [8.334, 9.961, 9.968], [6.243, 9.758, 12.894], [6.046, 5.107, 10.406], [5.563, 9.294, 10.332], [5.848, 6.997, 8.818], [1.526, 3.075, 6.922], [8.261, 9.441, 5.191], [8.555, 0.835, 10.9], [1.726, 1.472, 6.857], [9.535, 7.722, 12.08], [0.401, 8.129, 11.403], [8.939, 3.014, 5.837], [4.393, 4.19, 6.864], [9.164, 0.213, 7.314], [5.529, 4.785, 5.806], [4.133, 0.928, 10.081], [5.599, 0.946, 6.02], [9.341, 0.075, 5.696], [0.957, 9.577, 11.962], [7.541, 5.536, 7.375], [2.897, 3.779, 6.259], [4.848, 1.68, 12.49], [0.413, 10.182, 5.435], [8.28, 0.438, 8.635], [1.691, 7.243, 11.94], [4.138, 5.215, 8.097], [7.196, 8.347, 5.823], [1.545, 5.024, 10.71], [6.326, 7.339, 11.814], [0.993, 0.315, 9.749], [0.9, 0.902, 11.268], [1.469, 9.358, 9.251], [6.532, 1.325, 14.47], [1.435, 9.415, 7.675], [3.192, 10.084, 5.786], [8.231, 4.339, 5.134], [9.838, 0.842, 11.877], [5.116, 2.912, 7.56], [6.744, 0.899, 8.349], [8.11, 6.652, 9.764], [7.1, 5.345, 5.816], [7.702, 2.66, 6.861], [7.386, 6.855, 8.319], [2.962, 9.052, 9.779], [7.171, 6.848, 5.136], [1.764, 3.54, 10.093], [4.912, 5.824, 9.423], [3.689, 1.754, 11.367], [7.316, 1.281, 11.835], [4.307, 9.926, 9.571], [7.18, 6.164, 11.06], [5.533, 8.728, 11.848], [1.708, 10.411, 6.418], [7.702, 8.119, 7.353], [9.097, 1.572, 5.045], [3.602, 5.959, 14.382], [3.267, 5.434, 12.864], [4.488, 10.1, 8.015], [6.295, 1.896, 7.158], [0.466, 8.202, 9.79], [2.386, 1.016, 12.044], [5.653, 8.899, 5.841], [4.717, 10.113, 6.406], [10.487, 3.394, 6.348], [3.272, 3.18, 10.7], [2.608, 5.977, 11.476], [3.755, 6.363, 10.408], [4.514, 5.814, 23.474], [3.421, 2.473, 19.054], [10.003, 5.768, 18.22], [5.952, 9.318, 21.948], [10.041, 2.354, 18.453], [6.293, 5.771, 19.848], [0.923, 9.418, 19.675], [7.171, 0.662, 19.225], [7.053, 7.435, 19.022], [9.761, 2.747, 16.523], [6.139, 2.315, 19.824], [3.567, 0.275, 17.566], [2.072, 5.816, 23.423], [0.702, 2.317, 21.942], [9.764, 9.316, 23.474], [4.838, 0.567, 21.656], [9.239, 4.101, 19.261], [4.601, 2.273, 17.461], [1.095, 0.363, 14.309], [10.086, 7.567, 21.66], [2.116, 0.635, 16.047], [4.839, 7.566, 21.661], [6.083, 7.304, 17.295], [10.088, 4.067, 21.658], [10.192, 9.434, 18.014], [2.072, 2.317, 23.416], [10.046, 4.626, 13.745], [8.618, 4.065, 23.051], [5.955, 2.316, 21.953], [7.188, 4.055, 19.173], [9.764, 5.816, 23.474], [2.466, 7.588, 19.315], [5.822, 3.9, 17.447], [4.838, 4.065, 21.66], [2.113, 0.564, 21.461], [0.978, 2.328, 19.909], [0.703, 5.817, 21.948], [2.072, 9.32, 23.421], [3.366, 4.064, 23.049], [7.323, 2.319, 23.43], [7.366, 4.062, 21.467], [9.119, 1.729, 14.343], [2.265, 4.188, 19.424], [9.435, 6.542, 13.746], [7.365, 0.572, 21.467], [3.455, 9.283, 19.671], [7.365, 7.566, 21.466], [4.513, 9.316, 23.472], [3.366, 0.565, 23.046], [8.963, 7.841, 18.551], [5.952, 5.815, 21.95], [7.538, 3.838, 15.203], [3.367, 7.565, 23.05], [7.322, 9.32, 23.421], [9.155, 0.395, 19.054], [2.116, 4.068, 21.462], [6.153, 0.893, 17.326], [8.617, 7.566, 23.05], [9.766, 2.315, 23.471], [10.086, 0.566, 21.656], [3.999, 8.759, 12.32], [7.973, 2.325, 18.134], [4.513, 2.314, 23.475], [1.006, 0.87, 17.815], [3.15, 2.389, 16.101], [2.415, 0.462, 19.382], [7.323, 5.817, 23.423], [0.809, 5.765, 19.867], [7.937, 5.588, 17.823], [2.115, 7.566, 21.466], [0.703, 9.316, 21.946], [8.618, 0.566, 23.051], [1.546, 7.288, 16.065], [0.837, 7.389, 18.0], [3.195, 7.875, 17.288], [4.768, 9.108, 16.625], [6.42, 9.301, 19.55], [0.978, 4.096, 17.842], [10.463, 5.807, 16.168], [9.604, 10.177, 14.352], [3.357, 5.792, 19.245], [8.316, 3.452, 13.231], [0.953, 9.302, 16.395], [7.862, 1.86, 16.06], [0.543, 7.778, 14.304], [2.513, 5.423, 15.468], [7.945, 6.715, 14.962], [8.925, -0.025, 16.41], [3.198, 7.548, 14.54], [3.447, 10.057, 14.966], [6.693, 5.599, 16.087], [2.434, 9.144, 13.446], [0.842, 3.874, 15.503], [5.102, 5.686, 14.845]]}, "run_times": ["melt and quench of 2 cells with the learned potential PET-MAD, 64 runs (166 atoms): 2,964 to 5,564 s each on 4 vCPUs (AMD EPYC).", "r²SCAN relaxation, 128 runs (166 atoms): 110 to 725 s each on 16 vCPUs (AMD EPYC, Intel Xeon).", "HSE06 single point, 4 runs (166 atoms): 494 to 808 s each on 16 vCPUs (AMD EPYC, Intel Xeon)."]}